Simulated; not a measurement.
{"formula": "Sr7Hf(BO3)6", "space_group": "R-3", "property": "Seebeck coefficient against doping and temperature", "of": {"carriers": "electrons"}, "method": {"name": "Boltzmann equation at a constant relaxation time, on r²SCAN's bands with spin–orbit coupling", "program": "The DFT code and BoltzTraP2 26.3.1", "known_error": "In our only tests with gaps over 1 eV in r²SCAN, on three oxides and TiCoSb, whose gaps reach 2.2 eV, it fell short of all 14 measured coefficients, typically by a third."}, "notes": ["BoltzTraP2 interpolated the bands from 65 k-points that symmetry leaves distinct, and misses further points near the edges by about 1 meV.", "Each mass is that of one parabolic band with as many electrons and the same conductivity or Seebeck coefficient.", "The values without an axis are for grains of all orientations side by side.", "While one sign of carrier conducts, the coefficient depends on how the relaxation time changes with energy, and not on its length. The second set of values has scattering in proportion to the density of states, which in doped crystals missed measurements by more, nearly always falling short, and sometimes had the wrong sign.", "The highest power factor is sought among the dopings of 10¹⁷ to 10²¹ per cm³ that give the coefficient the carriers' own sign, and leave the Fermi level within 0.5 eV of the gap.", "Doping only moves the Fermi level in the static crystal's bands, which is crude at 10²¹ per cm³. Phonon drag and polarons are left out, and whether the crystal can be so doped or so heated isn't calculated.", "The remaining notes are on the crystal's structure and ground state.", "The gap in r²SCAN is typically 20 to 30% too narrow, by our tests."], "values": {"net_doping_per_cm3": [1e+18, 1e+19, 1e+20, 1e+21], "seebeck_coefficient_microvolt_per_K": {"300 K": [-448, -254, -93, -10], "600 K": [-540, -344, -160, -32], "900 K": [-603, -405, -215, -62]}, "seebeck_coefficient_with_scattering_by_density_of_states_microvolt_per_K": {"300 K": [-391, -201, -49, 58], "600 K": [-479, -282, -99, 49], "900 K": [-539, -342, -150, 17]}, "seebeck_coefficient_by_axis_microvolt_per_K": {"a": {"300 K": [-448, -255, -94, -13], "600 K": [-541, -345, -162, -35], "900 K": [-604, -407, -216, -64]}, "c": {"300 K": [-447, -253, -92, -3], "600 K": [-538, -341, -158, -25], "900 K": [-599, -402, -211, -56]}}, "conductivity_over_relaxation_time_1e18_per_ohm_m_s": {"300 K": [0.037, 0.36, 3.2, 12], "600 K": [0.03, 0.29, 2.6, 10], "900 K": [0.02, 0.2, 1.8, 8.3]}, "conductivity_over_relaxation_time_by_axis_1e18_per_ohm_m_s": {"a": {"300 K": [0.039, 0.39, 3.5, 13], "600 K": [0.032, 0.32, 2.8, 11], "900 K": [0.022, 0.21, 1.9, 9.2]}, "c": {"300 K": [0.032, 0.31, 2.7, 9.6], "600 K": [0.025, 0.25, 2.2, 8.2], "900 K": [0.017, 0.16, 1.5, 6.6]}}, "fermi_level_above_the_conduction_band_bottom_eV": {"300 K": [-0.07, -0.01, 0.1, 0.31], "600 K": [-0.2, -0.08, 0.06, 0.28], "900 K": [-0.38, -0.19, 0.0, 0.23]}, "conductivity_mass_in_electron_masses": {"300 K": [0.77, 0.78, 0.88, 2.3], "600 K": [0.95, 0.96, 1.1, 2.7], "900 K": [1.4, 1.4, 1.6, 3.4]}, "seebeck_mass_in_electron_masses": {"300 K": [0.7, 0.7, 0.71, 0.33], "600 K": [0.72, 0.72, 0.73, 0.54], "900 K": [0.78, 0.78, 0.78, 0.7]}, "highest_power_factor_over_relaxation_time_1e10_W_per_m_K2_s": {"300 K": 3.1, "600 K": 6.7, "900 K": 8.5}, "doping_at_that_power_factor_per_cm3": {"300 K": 4e+19, "600 K": 9e+19, "900 K": 2e+20}, "seebeck_coefficient_at_that_power_factor_microvolt_per_K": {"300 K": -144, "600 K": -166, "900 K": -180}, "gap_of_these_bands_eV": 4.99}, "structure": {"cell": {"a": 12.497, "c": 9.413}, "sites": [["Sr", "3a", 0, 0, 0], ["Sr", "18f", 0.0406, 0.4628, 0.316], ["Hf", "3b", 0, 0, 0.5], ["B", "18f", 0.0553, 0.1988, 0.2429], ["O", "18f", 0.0067, 0.7428, 0.7992], ["O", "18f", 0.0399, 0.1561, 0.3844], ["O", "18f", 0.0475, 0.8669, 0.1581]], "relaxed_in": "r²SCAN", "starting_structure": "a calculated one from the Materials Cloud three-dimensional crystals database, as copied in the data set Massive Atomic Diversity"}, "ground_state": {"method": "r²SCAN", "program": "dft", "energy_above_hull_meV_per_atom": 0, "magnetic_order": "none"}, "notes_on_the_results": {"notes": ["The bands have a gap of 4.99 eV, against a gap of 5.00 eV without spin–orbit coupling.", "Within 0.3 eV of their bottom, the conduction bands have minima at Γ (one valley)."]}, "run_times": {"this_property": ["r²SCAN+SOC single point with band energies, 3 runs (32 atoms, 3×3×3 k-mesh): from 18 s (bands at 3 k-points) to 80 s (bands at 79 k-points) on 16 vCPUs (Intel Xeon), summing to 2.4 min.", "BoltzTraP2, band interpolation and Boltzmann transport (32 atoms, 21 bands, 65 irreducible k-points): 4 s on 4 vCPUs (AMD EPYC).", "BoltzTraP2, band interpolation and search for valleys (32 atoms, 21 bands, 65 irreducible k-points): 2 s on 4 vCPUs (AMD EPYC).", "Together these used 38 vCPU-minutes."]}}